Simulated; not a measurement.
{"formula": "CaAu9Al2", "space_group": "I4_1/amd", "property": "plasma frequency and Fermi velocity", "method": {"name": "r²SCAN", "program": "The DFT code and BoltzTraP2 26.3.1", "known_error": "In our tests on 28 metals, its plasma frequencies missed the measured ones by 13% in the median and were mostly too high, most of all in the magnets Fe and FeSn, at 1.7 and 2.6 times the measured."}, "notes": ["BoltzTraP2 interpolated the bands from 2376 irreducible k-points. The sums over the Fermi surface are at 300 K, without spin–orbit coupling. The plasma frequency is Drude's, unscreened. All electrons are taken to have one mean free path λ, which isn't calculated. Correlations that make electrons heavier are left out."], "values": {"plasma_frequency_eV": 4.57, "rms_fermi_velocity_1e5_m_per_s": 6.74, "resistivity_times_mean_free_path_1e-16_ohm_m2": 17.1, "lowest_plasma_frequency_eV": 4.37, "highest_plasma_frequency_eV": 4.94, "resistivity_times_mean_free_path_along_best_axis_1e-16_ohm_m2": 15.2, "resistivity_times_mean_free_path_along_worst_axis_1e-16_ohm_m2": 18.3}, "structure": {"origin_choice": 2, "cell": {"a": 11.246, "c": 7.047}, "sites": [["Ca", "4a", 0, 0.75, 0.125], ["Au", "4b", 0, 0.25, 0.375], ["Au", "32i", 0.1213, 0.057, 0.1755], ["Al", "8d", 0, 0, 0.5]], "relaxed_in": "r²SCAN", "starting_structure": "a calculated one from the Alexandria database"}, "ground_state": {"method": "r²SCAN", "program": "dft", "energy_above_hull_meV_per_atom": 40, "magnetic_order": "none"}, "notes_on_the_results": {"notes": ["The plasma frequency is 4.37 eV in the ab plane and 4.94 along c, with a root mean square of 4.57. On their own k-mesh, these sums have 0.33 states per eV and atom at the Fermi level.", "The resistivity times λ is 18.3 × 10⁻¹⁶ Ω m² in the ab plane and 15.2 along c, with a harmonic mean of 17.1."]}, "run_times": {"this_property": ["r²SCAN single point with band energies, 16 runs (24 atoms, 96 k-points): from 25 s (bands at 29 k-points) to 2.9 min (bands at 320 k-points) on 16 vCPUs, summing to 25 min.", "BoltzTraP2, band interpolation and Boltzmann transport, 6 runs (24 atoms, 11 bands): from 4 s (29 irreducible k-points) to 42 s (2,376 irreducible k-points) on 4 vCPUs (Intel Xeon), summing to 76 s.", "Together these used 6.7 vCPU-hours."]}}